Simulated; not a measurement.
{"formula": "Cs2RbAlCl6", "space_group": "Fm-3m", "property": "refractive index and optical absorption", "method": {"name": "r²SCAN+rVV10 by independent particles, moved to HSE06's gap, without excitons, local fields, phonons or spin–orbit coupling", "program": "dft", "known_error": "In our tests on 54 crystals with direct gaps over 1.2 eV, it missed the refractive index measured below the gap by 3% on average, while Abbe numbers were about a quarter too high, and absorption near the edge was often only half the measured."}, "notes": ["The onsets rest on HSE06's gap, which is too narrow in such halides, and leave out excitons, which lower a real edge and so take back part of that error. In our tests on five, that gap lay from 1.5 eV under the measured edge of absorption to 0.3 above it.", "The remaining notes are on the crystal's structure and ground state.", "The gap of a halide in r²SCAN+rVV10 is typically 25 to 35% too narrow, by our tests."], "values": {"refractive_index_at_long_wavelengths": 1.65, "electronic_permittivity": 2.74, "refractive_index_at_589_nm": 1.67, "abbe_number": 50, "onset_of_direct_absorption_at_1_per_μm_eV": 6.67, "onset_above_band_gap_eV": 0.45, "onset_of_direct_absorption_at_10_per_μm_eV": 7.39, "direct_absorption_at_589_nm_per_μm": 0, "efficiency_of_an_ideal_solar_cell_0.5_μm_thick_by_direct_absorption_percent": 0.0}, "structure": {"cell": {"a": 10.733}, "sites": [["Cs", "8c", 0.25, 0.25, 0.25], ["Rb", "4a", 0, 0, 0], ["Al", "4b", 0.5, 0.5, 0.5], ["Cl", "24e", 0.2833, 0, 0]], "relaxed_in": "r²SCAN+rVV10", "starting_structure": "a calculated one from the Open Quantum Materials Database"}, "ground_state": {"method": "r²SCAN+rVV10", "program": "dft", "energy_above_hull_meV_per_atom": 15, "magnetic_order": "none"}, "notes_on_the_results": {"notes": ["Every transition is moved up by 0.70 eV, which makes the least direct gap 6.22 eV, as in HSE06. That is also its band gap.", "The transition across r²SCAN+rVV10's least direct gap, at Γ, is forbidden or nearly so: its Kane energy 2|p|²/m is under 0.01 eV. The first transition at that point whose mean Kane energy is 1 eV or more lies 0.45 eV higher.", "Direct absorption that is under 1 per μm, but can still matter in a thick piece, begins at the least direct gap of 6.22 eV.", "Up to 13 eV, the mean ε₂, smoothed by 0.1 eV, has peaks of 4.9 at 8.7 eV, 4.4 at 9.9 eV and 3.9 at 11.1 eV."]}, "run_times": {"this_property": ["HSE06 single point with band energies (10 atoms, 16 k-points, bands at 2 k-points): 10 s on 16 vCPUs (Intel Xeon).", "r²SCAN+rVV10 single point with independent-particle optics (10 atoms, 4×4×4 k-mesh, 95 bands, k·p interpolation between the k-points): 36 s on 4 vCPUs (Intel Xeon).", "r²SCAN+rVV10 single point with independent-particle optics (10 atoms, 4×4×4 k-mesh, 1 k-point for the optics, 34 empty bands): 24 s on 4 vCPUs (Intel Xeon).", "Together these used 6.7 vCPU-minutes."]}}